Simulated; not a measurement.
{"formula": "Zn2GeSiP4", "space_group": "I-4", "property": "self-trapping of a carrier as a small polaron", "of": {"carrier": "hole"}, "method": {"name": "r²SCAN supercell at one k-point, searched from several distortions in PBEsol, with the carrier's self-interaction avoided by taking its energy from an orbital of the distorted, neutral cell and its forces from a run with a twentieth of it", "program": "VASP 6.6.1, with our DFT code for the permittivities", "known_error": "In 34 cases in oxides and halides, of which only three were free holes, it agreed with measurement on whether a carrier traps itself."}, "notes": ["A starting distortion around a single atom was calculated for P and Zn, and for no other element. The valence-band top is mixed with Zn's 3d levels, which r²SCAN puts too high. That favours a free hole, so a hole that would trap itself may have been missed.", "Only a few of the crystal's bonds and sites were distorted, so a trap elsewhere isn't ruled out.", "The remaining notes are on the crystal's structure and ground state.", "The gap in r²SCAN is typically 20 to 30% too narrow, by our tests."], "structure": {"cell": {"a": 5.413, "c": 10.595}, "sites": [["Zn", "2a", 0, 0, 0], ["Zn", "2c", 0, 0.5, 0.25], ["Ge", "2b", 0, 0, 0.5], ["Si", "2d", 0, 0.5, 0.75], ["P", "8g", 0.2395, 0.2563, 0.6277]], "relaxed_in": "r²SCAN", "starting_structure": "a calculated one from the Open Quantum Materials Database"}, "values": {"trapping_energy_eV": 0.0}, "ground_state": {"method": "r²SCAN", "program": "our DFT code", "energy_above_hull_meV_per_atom": 0, "magnetic_order": "none"}, "notes_on_the_results": {"notes": ["The supercell has 48 atoms, and its images lie 10.1 Å apart. In that cell, at one mean-value k-point, away from Γ, VASP relaxed three starting distortions with PBEsol, in which none bound the hole, and then the likeliest of them with r²SCAN. In r²SCAN, at that k-point, the undistorted cell's highest filled orbital is 69% on P, 20% on Zn and 8% on Ge, counting only what lies within spheres about the atoms.", "No self-trapped hole was found. From the likeliest starting structure it spread too far to count as localised in both functionals, even when the forces that it exerts on the atoms were artificially increased. So the trapping energy is given as 0. A large polaron, wider than the cell, isn't ruled out."]}, "run_times": {"this_property": ["Our DFT code, r²SCAN single point (8 atoms, 75 k-points): 7 s on 4 vCPUs (AMD EPYC).", "Our DFT code, r²SCAN DFPT Γ-point phonons, permittivity and Born charges with their ground state (8 atoms, 5×5×5 k-mesh, further k-points of its own for the field's response): 27 s on 16 vCPUs (AMD EPYC)."]}}